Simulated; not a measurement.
{"formula": "Fe3Rh4Zn", "space_group": "Pmmm", "property": "magnetocrystalline anisotropy and orbital moments", "method": {"name": "r²SCAN with spin–orbit coupling, in the projected form, by second variation, summed by tetrahedra", "program": "dft", "known_error": "On 20 ferromagnetic metals in our tests, given their measured structures and orders, it had the measured easy direction for 16 and the anisotropy constant within a factor of two for 10, but another order can reverse its sign. r²SCAN has no unique form for spins that can tilt. On 60 random magnets with small cells, in the DFT code but with smearing, older PAW data and coarser k-meshes, the spin–orbit part in its multicollinear form, which we trust less, differed from the projected form's by a median of 21%, and had the other sign for 6. In the projected form, second variation came within 10% of self-consistent runs for 56 of the 58 of those that had both."}, "notes": ["The anisotropy field is 2K/M, the magnetic hardness is √(K/μ₀M²), and the bound on the energy product is for a coercivity as large as that field.", "The anisotropy is for 0 K, and includes the dipolar energy. We haven't tested the orbital moments against measurements.", "An element's sites are numbered as they come in the structure.", "The remaining notes are on the crystal's structure and ground state.", "r²SCAN puts the magnetic metals Cr, Fe and Co too low in energy beside many of their compounds, so one that has been made can seem unstable, most of all where that element is among its competing phases.", "r²SCAN can give a metal moments that are too large, or that the real one lacks, and can choose the wrong order."], "caution": "The crystal's structure or ground state is in some doubt; see the notes after the results.", "structure": {"cell": {"a": 2.994, "b": 4.237, "c": 8.444}, "sites": [["Fe", "1a", 0, 0, 0], ["Fe", "2r", 0, 0.5, 0.2536], ["Rh", "1f", 0.5, 0.5, 0], ["Rh", "1h", 0.5, 0.5, 0.5], ["Rh", "2s", 0.5, 0, 0.2441], ["Zn", "1c", 0, 0, 0.5]], "relaxed_in": "r²SCAN", "starting_structure": "a calculated one from the Alexandria database"}, "values": {"anisotropy_constant_MJ_per_m3": 0.14, "anisotropy_energy_meV_per_magnetic_atom": 0.032, "easy_axis": "b", "hard_axis": "c", "direction_is_clear_of_the_k_point_error": true, "anisotropy_field_T": 0.24, "magnetic_hardness_parameter": 0.28, "bound_on_the_energy_product_kJ_per_m3": 239, "spin_magnetisation_T": 1.5, "orbital_moments_μB": {"spins along b": {"Fe1": 0.059, "Fe2": 0.067, "Rh1": 0.069, "Rh2": 0.053, "Rh3": 0.056}, "spins along a": {"Fe1": 0.062, "Fe2": 0.067, "Rh1": 0.065, "Rh2": 0.045, "Rh3": 0.057}}}, "ground_state": {"method": "r²SCAN", "program": "dft", "energy_above_hull_meV_per_atom": 17, "magnetic_order": "ferromagnetic"}, "notes_on_the_results": {"notes": ["Spin–orbit coupling is added to the collinear state by second variation. In r²SCAN the spin moments within atomic spheres are Fe1 3.48, Fe2 3.47, Rh1 1.11, Rh2 0.75, Rh3 0.95, Zn −0.04 μB. The magnetic atoms are taken to be those of Fe1 and Fe2.", "The easiest direction is b. Spins along a cost 0.0317 meV per magnetic atom more, and along c, the hardest, 0.0376. The barrier between the first two is K = 0.142 MJ/m³, to within about 0.045 from the k-points and how they are summed.", "In meV per magnetic atom, the energy along a less that along b is made of +0.048 from spin–orbit coupling in second variation with smearing, −0.001 from removing the smearing and −0.015 from the dipolar fields between the atoms (without a sample's shape). Half the change in each element's spin–orbit energy is Fe +0.015, Rh +0.031, Zn +0.000. That splits what two elements cause together equally between them, and would add up to the first part if second order were exact.", "Orbital moments are means over a site's atoms, projected on orthogonalised (Löwdin) atomic orbitals, in second variation, and positive where parallel to the atom's spin.", "The dipolar part is summed over the spin density of the run without spin–orbit coupling. It leaves out each atom's field on itself, taking an atom to be all the points that lie nearest to it. With touching spheres as the atoms, it would be −0.014 meV per magnetic atom, in place of −0.015.", "In its projected form, r²SCAN sees the spin density only along the direction that is being tested, so a tilt of the spins away from that direction has no exchange field.", "The finest k-mesh has 3,920 points. The directions' energies are summed on it by tetrahedra, which have no smearing but converge more slowly with the k-mesh. The density, the spin and orbital moments and the elements' shares have a Gaussian smearing of 0.1 eV. The PAW data and the cutoff, of 561 eV, are the defaults of the DFT code.", "The remaining notes are on the crystal's structure and ground state.", "The crystal lies 17 meV per atom above another structure of this formula, one built by analogy with a form of Sc₃Rh₄Zn, in space group R-3m.", "The ground state leaves out spin–orbit coupling, which is strong on Rh, and can change or remove the moments, and with them the order and any gap."]}, "run_times": {"this_property": ["r²SCAN single point (8 atoms, 490 k-points, spin-polarised): 28 s on 4 vCPUs (Intel Xeon).", "NumPy and SciPy, dipolar sum over the spin density: 3 s on 4 vCPUs (Intel Xeon).", "r²SCAN single point with force-theorem magnetic anisotropy, continued from the converged state (8 atoms, 490 k-points, 3,920-point k-mesh for the non-self-consistent bands, spin-polarised): 5.5 min on 4 vCPUs (Intel Xeon).", "Together these used 24 vCPU-minutes."]}}